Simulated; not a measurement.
{"formula": "Bi2Mo2O9", "space_group": "P2_1/c", "property": "the electronic and static permittivities, Born charges and optical vibrations at Γ", "method": {"name": "the dielectric response, starting from the crystal as relaxed in PBE", "program": "our DFT code", "run_in": "PBE", "as_run": ["Our DFT code calculated the response to a field and the vibrations at Γ by perturbation theory in PBE, for the relaxed crystal."], "by_quantity": ["birefringence: PBE, of the electrons alone, at long wavelengths; in size", "refractive index: PBE, of the electrons alone, at long wavelengths"], "in_general": "Perturbation theory gives the electronic permittivity and, except in most magnets, the Born charges. Where it can't take the ground state's functional, another stands in. Harmonic vibrations give the ions' part. Against measurements, r²SCAN's electronic permittivity was typically 5% off (HSE06's 2%), at worst 31% high or 66% low, and the top frequency 3%. Across 120 crystals, r²SCAN's static permittivity was typically 4% off below 20, and 21% above. Our DFT code gives the electrons' response and force constants. A repeat uses VASP. Our own scripts take slopes where runs give only forces or Berry phases, impose symmetry and sum rules, find the modes, and apply Gonze and Lee's formulas."}, "notes": ["Our DFT code calculated the response to a field and the vibrations at Γ by perturbation theory in PBE, for the relaxed crystal."], "structure": {"cell": {"a": 12.038, "b": 10.992, "c": 17.099, "beta": 134.51}, "sites": [["Bi", "4e", 0.0019, 0.1241, 0.2422], ["Bi", "4e", 0.3396, 0.619, 0.2521], ["Bi", "4e", 0.3449, 0.6249, 0.6055], ["Bi", "4e", 0.3603, 0.1204, 0.5999], ["Mo", "4e", 0.0054, 0.6249, 0.9221], ["Mo", "4e", 0.0088, 0.6291, 0.5911], ["Mo", "4e", 0.3263, 0.6231, 0.9172], ["Mo", "4e", 0.3372, 0.1306, 0.9214], ["O", "4e", 0.0759, 0.2424, 0.6756], ["O", "4e", 0.078, 0.5065, 0.8976], ["O", "4e", 0.0874, 0.0069, 0.9044], ["O", "4e", 0.0971, 0.7441, 0.695], ["O", "4e", 0.1361, 0.2032, 0.0335], ["O", "4e", 0.149, 0.058, 0.5987], ["O", "4e", 0.1586, 0.5686, 0.6029], ["O", "4e", 0.1709, 0.684, 0.0582], ["O", "4e", 0.2061, 0.5141, 0.8108], ["O", "4e", 0.2158, 0.2525, 0.8957], ["O", "4e", 0.2193, 0.7456, 0.9079], ["O", "4e", 0.2275, 0.0092, 0.8255], ["O", "4e", 0.4247, 0.5476, 0.0427], ["O", "4e", 0.4411, 0.0712, 0.0568], ["O", "4e", 0.4539, 0.6867, 0.907], ["O", "4e", 0.4592, 0.1817, 0.9062], ["O", "4e", 0.466, 0.7371, 0.7536], ["O", "4e", 0.474, 0.009, 0.7473]], "relaxed_in": "PBE", "starting_structure": "a measured one from the Crystallography Open Database"}, "values": {"electronic_permittivity": 5.18, "static_permittivity": 41.2, "refractive_index": 2.276, "birefringence": 0.042, "lowest_optical_vibration_at_Γ_in_cm⁻¹": 29, "highest_vibration_at_Γ_without_the_longitudinal_shift_in_cm⁻¹": 898, "highest_vibration_at_Γ_with_the_longitudinal_shift_in_cm⁻¹": 901}, "notes_on_the_results": {"notes": ["Electronic permittivity ε∞, with the ions held: 5.25 along b, and from 5.06 to 5.22 in the plane of a and c, with a mean of 5.18. Well below the gap and above the vibrations, the mean gives a refractive index of 2.276, and the birefringence is 0.042.", "Born charges in e, as means over directions, with their range over an element's sites: Bi +4.94 to +6.06, Mo +4.71 to +5.06, O −2.59 to −1.62.", "Static permittivity, with the ions free and the cell held: 44.4 along b, and from 32.8 to 46.4 in the plane of a and c, with a mean of 41.2. Of the 36.0 that the ions add to the mean, 4.02 comes from the vibration at 41 cm⁻¹ (kinetic energy 75% Bi, 13% O and 12% Mo) and 3.72 from that at 56 cm⁻¹ (59% Bi, 21% O and 20% Mo). The lowest vibration that adds 0.1 or more is at 32 cm⁻¹ (70% Bi, 16% Mo and 14% O), and adds 2.51. The polar vibrations' mean frequency, weighted by what each adds and taken over inverse squares, is 57 cm⁻¹.", "Optical vibrations at Γ, without the longitudinal shift, run from 29 to 898 cm⁻¹, and number 309. The lowest one's kinetic energy is 95% Bi, and the highest one's 87% O and 13% Mo. With the field that a long polar wave brings, the highest frequency in any direction is 901 cm⁻¹."]}, "run_times": {"this_calculation": ["Our DFT code, PBE DFPT Γ-point phonons, permittivity and Born charges with their ground state (104 atoms, 12 k-points, 192-point k-mesh for the field's response in a reduced basis): 6.6 h on 32 vCPUs (AMD EPYC)."]}}